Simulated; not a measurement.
{"formula": "EuZnSb2", "space_group": "P4/nmm", "property": "Mössbauer parameters", "of": {"nucleus": "151Eu"}, "method": {"name": "r²SCAN+rVV10", "program": "dft", "known_error": "In our tests its isomer shifts missed 26 measured ones by 1.3 mm/s on average, of a range of 14."}, "notes": ["The parameters are for atoms at rest. Velocities are for the γ ray of 21.54 keV. The coupling is eQVzz, for the ground level's tabulated quadrupole moment Q of +903 mb (Stone, IAEA, INDC(NDS)-0833, 2021).", "The isomer shift is against EuF₃, from the density at the nucleus by a straight line that is fitted to the measured shifts of 26 sites. It spreads the shifts of Eu(II) about half as widely again as they are measured. For Eu(III) it has held only in oxides and a fluoride. Beside Cl and Br, r²SCAN left that ion partly divalent, and its shift 4 mm/s too low. We haven't compared this nucleus's calculated couplings with measured ones.", "Spin–orbit coupling is left out, which can move the gradients at and beside Eu and Sb. In our tests it moved some heavy elements' by next to nothing, and Bi's in Bi₂Se₃ by over half.", "The gradients are those of the magnetic state, whose order, uneven filling of the orbitals or slight distortion can give a site a gradient or an asymmetry that the structure's symmetry forbids.", "In a metal, Eu that is really trivalent or of intermediate valence can come out too nearly divalent, with a shift that is several mm/s too low.", "The remaining notes are on the crystal's structure and ground state.", "r²SCAN can make the volume of a compound of divalent Eu 5% too small."], "caution": "Some of these results are doubtful; see the notes after them.", "values": {"sites": {"Eu": {"isomer_shift_mm_per_s": -10.5, "quadrupole_coupling_mm_per_s": 2.57, "Vzz_1e21_V_per_m2": 2.04, "asymmetry": 0, "Vzz_axis": "along c"}}}, "structure": {"origin_choice": 2, "cell": {"a": 4.365, "c": 10.754}, "sites": [["Eu", "2c", 0.25, 0.25, 0.2661], ["Zn", "2a", 0.75, 0.25, 0], ["Sb", "2b", 0.75, 0.25, 0.5], ["Sb", "2c", 0.25, 0.25, 0.8443]], "relaxed_in": "r²SCAN+rVV10", "starting_structure": "a calculated one from the Alexandria database"}, "ground_state": {"method": "r²SCAN+rVV10", "program": "dft", "energy_above_hull_meV_per_atom": 0, "magnetic_order": "antiferromagnetic"}, "notes_on_the_results": {"notes": ["At Eu, a coarser mesh of k-points changes the quadrupole coupling by 0.27 mm/s.", "No hyperfine field is given, since in our tests at Eu and Gd its contact part was 3 to 8 times the whole measured field.", "The remaining notes are on the crystal's structure and ground state.", "r²SCAN puts europium's filled 4f states too high, which often closes a gap. In that functional the crystal's electrons nearly fill whole bands, so the real one may well be a semiconductor.", "Spin–orbit coupling takes the ground state's density of states at the Fermi level from 0.34 to 0.43 per eV per atom.", "r²SCAN+rVV10 can choose the wrong magnetic order in a metal."]}, "run_times": {"this_property": ["r²SCAN+rVV10 single point with electric field gradients, 2 runs (16 atoms, spin-polarised): 65 s (256 k-points) and 90 s (484 k-points) on 16 vCPUs (Intel Xeon)."]}}